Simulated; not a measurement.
{"material": "amorphous Ti₉₁Ta₉ oxide", "family": "optical oxide films and glasses", "design": {"base": "Ti", "second": "Ta", "second_percent": 9, "third": null, "third_percent": 0, "fourth": null, "fourth_percent": 0}, "nominal_atomic_percent": {"O": 67.16, "Ta": 2.96, "Ti": 29.89}, "method": "One cell of this glass, which learned potentials quenched from the melt and DFT then relaxed. One cell's values scatter about the glass's. Springs kept the hot anions from pairing. So fast a quench leaves more disorder than a real glass has, and the composition may really crystallise or unmix. VASP then calculated the cells in r²SCAN+rVV10 at one k-point, without spin. A learned potential proposes how the ions follow a strain or a field, and directions in which it slides are pinned. That can leave one cell's modulus a fifth too high. The moduli are Voigt's averages, an upper bound. Neighbours are counted within 1.32 times the cation's usual distance to its three nearest anions, and their means are over the cations. The mean bond length averages each kind of bond's median. The formation energy is from the elements' crystals and molecules, with no correction. The electrons' responses are plain r²SCAN's. The spectrum is of independent electrons on a finer mesh, with the empty bands raised by HSE06's shift. Tauc's line is fitted where α is 30,000 to 200,000 per cm, and no gap is given where it ends well below the cells' lowest transitions. The index is at 633 nm, from ε∞ in a finite field, with that spectrum's dispersion.", "check_against_measurements": {"summary": "Against measurements on dense films and bulk glasses of oxides and oxynitrides, this method's mean error, and its root-mean-square error in a change, were: density 1% low and 5% (45 cases); Young's modulus 18% low and 21% (29 cases); index 1% high and 3% (34 cases); dielectric constant κ 3% low and 37% (76 cases); Tauc gap 13% low and 23% (31 cases, and 1 with no value). Over amorphous materials of all sorts, they were 1% high and 2% for 50 bond lengths, and 1% high and 13% for 53 coordination numbers. No formation energy or thermal conductivity was compared.", "properties": {"density": {"bar": "met", "least_change_taken_as_resolved": "12%"}, "Young's modulus": {"bar": "missed, with an error in a change of 21% (23% among films), against a bar of 11% and 64% for predicting no change", "least_change_taken_as_resolved": "26%"}, "refractive index": {"bar": "missed, with an error in a change of 4.1% among films, against a bar of 3.5% and 19% for predicting no change", "least_change_taken_as_resolved": "7%"}, "dielectric constant κ": {"bar": "missed, with an error in a change of 37% (45% among films), against a bar of 15% and 90% for predicting no change", "least_change_taken_as_resolved": "57%"}, "Tauc gap": {"bar": "missed, with an error in a change of 23%, against a bar of 9% and 39% for predicting no change", "least_change_taken_as_resolved": "26%"}, "mean bond length": {"bar": "missed, with an error in a change of 2.7% among films, against a bar of 2% and 22% for predicting no change", "least_change_taken_as_resolved": "4%"}, "mean coordination number": {"bar": "missed, with an error in a change of 13% (15% among films), against a bar of 10% and 69% for predicting no change", "least_change_taken_as_resolved": "17%"}}}, "atoms_in_the_cell": {"O": 65, "Ta": 2, "Ti": 30}, "density_g_per_cm3": 4.351, "youngs_modulus_gpa": 112.488, "mean_coordination": 5.688, "mean_bond_length_angstrom": 1.94, "formation_energy_ev_per_atom": -3.268, "static_dielectric_constant": 37.644, "refractive_index": 2.468, "tauc_gap_ev": 4.024, "bulk_modulus_gpa": 106.312, "shear_modulus_gpa": 42.492, "electronic_dielectric_constant": 5.711, "hse06_gap_between_levels_at_gamma_ev": 4.035, "failures": [], "structure_from_the_learned_potential": {"cubic_cell_side_angstrom": 10.27, "positions_angstrom": {"O": [[0.437, 2.749, 6.674], [3.993, 10.251, 9.23], [4.293, 8.143, 7.589], [7.517, 4.591, 7.418], [0.935, 0.656, 4.872], [6.878, 7.001, 8.324], [10.108, 5.27, 6.751], [9.341, 7.52, 9.292], [5.079, 5.323, 1.255], [10.008, 2.861, 3.644], [9.907, 5.787, 4.289], [6.417, 6.967, 5.736], [4.572, 0.296, 3.62], [2.408, 4.695, 7.638], [8.852, 7.342, 6.906], [4.309, 1.426, 1.014], [1.544, 0.63, 8.413], [5.657, 8.169, 10.265], [6.639, 1.878, 4.851], [8.589, 8.523, 1.962], [3.609, 9.14, 1.379], [7.416, 6.429, 3.1], [2.166, 5.931, 0.105], [6.155, 3.095, 9.824], [2.54, 6.247, 2.694], [5.59, 9.632, 5.785], [2.69, 10.081, 6.411], [2.458, 1.303, 2.871], [8.263, 1.042, 2.949], [2.458, 9.04, 3.716], [1.198, 2.874, 9.385], [4.92, 7.749, 3.6], [6.796, 1.928, 7.298], [1.667, 0.759, 0.581], [3.716, 2.113, 4.916], [1.827, 4.158, 4.915], [9.844, 8.222, 4.213], [4.849, 3.957, 6.56], [8.217, 3.871, 1.9], [8.378, 3.613, 5.17], [9.364, 0.754, 8.074], [7.377, 9.471, 7.548], [0.987, 8.175, 1.327], [6.127, 2.705, 2.392], [9.821, 2.109, 1.065], [4.698, 5.619, 8.889], [10.037, 5.123, 9.276], [0.175, 9.094, 6.859], [3.483, 3.587, 10.222], [7.406, 5.386, 10.24], [1.822, 7.13, 5.538], [8.991, 0.779, 5.666], [4.08, 5.814, 4.802], [1.284, 3.812, 1.604], [1.743, 8.13, 8.952], [8.873, 2.857, 9.405], [0.158, 0.135, 2.535], [9.424, 9.936, 10.159], [6.169, 4.343, 4.432], [6.377, 9.769, 2.067], [3.68, 3.74, 2.959], [6.972, 0.53, 10.198], [7.603, 9.463, 4.488], [9.841, 5.903, 1.408], [3.683, 2.237, 8.152]], "Ta": [[3.005, 4.867, 1.356], [5.118, 9.852, 0.555]], "Ti": [[5.943, 6.144, 4.25], [9.112, 9.009, 8.154], [2.896, 9.244, 8.088], [0.042, 7.081, 5.66], [8.302, 10.152, 1.374], [3.986, 4.072, 8.229], [0.79, 4.029, 7.985], [4.417, 1.989, 2.8], [6.003, 8.163, 7.046], [9.432, 10.078, 4.119], [7.812, 2.742, 3.527], [9.103, 6.898, 2.8], [9.751, 4.103, 0.678], [6.496, 4.072, 1.051], [2.995, 1.779, 9.715], [0.099, 1.244, 9.644], [0.55, 0.706, 6.732], [5.926, 6.425, 9.846], [0.752, 7.129, 10.147], [10.238, 4.061, 5.146], [8.533, 5.972, 8.134], [7.352, 1.971, 9.061], [5.852, 9.291, 3.831], [0.813, 2.057, 2.411], [3.001, 7.208, 4.093], [6.694, 3.559, 6.16], [2.826, 0.43, 4.711], [1.907, 9.604, 1.919], [7.154, 0.484, 5.985], [3.573, 3.966, 4.925]]}}, "structure_relaxed_by_dft": {"cubic_cell_side_angstrom": 10.269, "positions_angstrom": {"O": [[0.432, 2.747, 6.687], [3.971, 10.254, 9.222], [4.281, 8.145, 7.596], [7.52, 4.558, 7.444], [0.936, 0.67, 4.861], [6.881, 6.991, 8.318], [10.119, 5.28, 6.767], [9.348, 7.508, 9.299], [5.077, 5.318, 1.249], [9.993, 2.892, 3.643], [9.905, 5.812, 4.317], [6.401, 6.937, 5.733], [4.596, 0.31, 3.628], [2.409, 4.69, 7.638], [8.833, 7.34, 6.907], [4.316, 1.441, 1.005], [1.521, 0.65, 8.383], [5.665, 8.191, 10.218], [6.631, 1.878, 4.858], [8.628, 8.549, 2.004], [3.625, 9.143, 1.384], [7.437, 6.445, 3.097], [2.131, 5.922, 0.107], [6.142, 3.104, 9.801], [2.555, 6.248, 2.695], [5.592, 9.612, 5.782], [2.725, 10.076, 6.397], [2.465, 1.269, 2.86], [8.252, 1.066, 2.936], [2.475, 9.045, 3.72], [1.184, 2.875, 9.398], [4.917, 7.746, 3.6], [6.802, 1.912, 7.287], [1.682, 0.736, 0.553], [3.71, 2.119, 4.907], [1.809, 4.146, 4.908], [9.882, 8.231, 4.224], [4.849, 3.956, 6.547], [8.221, 3.86, 1.889], [8.38, 3.608, 5.187], [9.339, 0.744, 8.065], [7.368, 9.455, 7.541], [0.985, 8.171, 1.377], [6.127, 2.721, 2.385], [9.858, 2.092, 1.085], [4.697, 5.617, 8.882], [9.996, 5.077, 9.283], [0.185, 9.081, 6.861], [3.472, 3.594, 10.21], [7.41, 5.394, 10.23], [1.841, 7.133, 5.562], [8.991, 0.763, 5.656], [4.09, 5.796, 4.777], [1.289, 3.814, 1.624], [1.728, 8.168, 8.994], [8.874, 2.812, 9.44], [0.157, 0.152, 2.528], [9.416, 9.936, 10.156], [6.196, 4.336, 4.427], [6.382, 9.757, 2.047], [3.672, 3.728, 2.949], [6.949, 0.538, 10.183], [7.604, 9.472, 4.474], [9.842, 5.9, 1.419], [3.692, 2.231, 8.138]], "Ta": [[3.001, 4.872, 1.363], [5.122, 9.871, 0.525]], "Ti": [[5.954, 6.134, 4.232], [9.1, 8.99, 8.154], [2.876, 9.251, 8.077], [0.05, 7.124, 5.707], [8.311, 10.154, 1.38], [3.986, 4.067, 8.229], [0.786, 4.033, 7.987], [4.433, 1.988, 2.794], [5.991, 8.14, 7.046], [9.439, 10.068, 4.107], [7.819, 2.755, 3.525], [9.137, 6.903, 2.816], [9.763, 4.085, 0.687], [6.504, 4.077, 1.028], [2.985, 1.792, 9.707], [0.094, 1.241, 9.63], [0.503, 0.73, 6.71], [5.92, 6.431, 9.84], [0.747, 7.156, 10.187], [10.215, 4.097, 5.145], [8.521, 5.941, 8.147], [7.342, 1.966, 9.052], [5.861, 9.283, 3.803], [0.823, 2.065, 2.454], [3.005, 7.213, 4.106], [6.68, 3.539, 6.158], [2.84, 0.43, 4.712], [1.932, 9.618, 1.913], [7.123, 0.467, 5.981], [3.559, 3.969, 4.924]]}}, "run_times": ["melt and quench on the learned potential PET-MAD-S 1.6, 6 runs (97 to 101 atoms): 7,285 to 7,803 s each on 4 vCPUs (AMD EPYC).", "r²SCAN+rVV10 relaxation in VASP, 6 runs (97 to 101 atoms): 778 to 4,375 s each on 16 vCPUs (AMD EPYC, Intel Xeon).", "r²SCAN response to a field in VASP, 4 runs (97 to 101 atoms): 805 to 1,742 s each on 16 vCPUs (AMD EPYC, Intel Xeon).", "r²SCAN+rVV10 force constants in VASP, 4 runs (97 to 101 atoms): 561 to 3,274 s each on 16 vCPUs (AMD EPYC, Intel Xeon).", "r²SCAN+rVV10 elastic constants in VASP, 6 runs (97 to 101 atoms): 1,169 to 2,412 s each on 16 vCPUs (AMD EPYC, Intel Xeon).", "HSE06 levels in VASP, 4 runs (97 to 101 atoms): 180 to 330 s each on 16 vCPUs (AMD EPYC, Intel Xeon).", "r²SCAN optical spectrum in VASP, 4 runs (97 to 101 atoms): 618 to 795 s each on 16 vCPUs (AMD EPYC, Intel Xeon)."]}